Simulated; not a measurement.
{"molecule": "Sc(SiMe3)Cl2", "what": "How dichloro(trimethylsilyl)scandium ionises, takes up an electron and breaks into ions, in the gas", "formula": "C3H9Cl2ScSi", "ligands": {"SiMe3": "trimethylsilyl"}, "about": "Each species is calculated as one molecule in vacuum, in its lowest form found. Molecules are chosen to fill series, and some have never been made.", "series": ["The ions of M(SiMe3)Cl2, in the gas", "The ions of ScCl2X, in the gas", "Ions by the loss of SiMe3 from M(SiMe3)Cl2, in the gas", "Ions by the loss of X from ScCl2X, in the gas", "Ions by the loss of Cl from M(SiMe3)Cl2, in the gas", "Ions by the loss of Cl from ScCl2X, in the gas"], "method": {"program": "PySCF 2.15.1, with density fitting. Our own code converges most of its orbitals, by direct minimisation, moves the atoms, and does some of its sums in a faster order.", "structures": "Relaxed in ωB97X-D3(BJ) and def2-TZVP (def2-SVP on C and H past 12 atoms), with core potentials beyond Kr, and with diffuse s and p functions for an anion. Differences of its forces gave the harmonic vibrations. Hirshfeld's charges and spins rest on spherical, spin-restricted Hartree–Fock atoms in their ground configurations, with fractional fillings.", "search": "A neutral's shapes, conformers and spins were searched with the learned potential OrbMol-v2, and then with DFT. Each ion was relaxed in its likely spins, first in def2-SVP, from the neutral's structure, from forms that the potential proposed and, with up to 8 atoms, from stretched and bent ones. It's the lowest form that any start reached, even if its bonds changed. Other isomers weren't searched for, and may lie lower. For Sc(SiMe3)Cl2⁺, a low form with other bonds that the search had passed over was then tried in ωB97M-V. Whatever its spin, such a further form is given only if, with the shared terms, it's over 0.05 eV below the first in ωB97M-V, and below it in another functional too.", "energies": "Differences of single points on those structures, with all electrons and scalar relativity (X2C), in x2c-TZVPPall with diffuse s, p and d functions (on H, x2c-TZVPall with a diffuse s). Each electronic state is the lowest found in ωB97X-D3(BJ), and the other methods start from it. Open shells are unrestricted, and so is a singlet where that was found to lower it. The main method is ωB97M-V, whose VV10 term is added after convergence, and B2GP-PLYP is a double hybrid. Each species has the spin that is lowest in ωB97M-V, unless all three other functionals put another lower. PBE0, and r²SCAN more so, tend to spread a hole or an extra electron too widely, which makes such ions too stable. An anion counts only if it holds its electron, in ωB97M-V and at its own structure, since the energy of one that doesn't depends on the basis.", "CCSD(T)": "On BHandHLYP's determinant of the same state, in x2c-QZVPPall with diffuse s to f functions (on H, x2c-TZVPPall with diffuse s and p). The empty orbitals are cut to the natural ones with fillings over about 10⁻⁴, and MP2 adds the rest. The valence is correlated, with the outer core of groups 1 to 12 and the filled d shell of groups 13 and 14. It isn't extrapolated to a complete basis.", "shared_terms": "Every method's value includes the same spin–orbit shift, from two-component X2C with Boettger's screening, in a split-valence basis, with 30% exact and 70% non-collinear Slater exchange, whose spin part is scaled where a transition metal's spin would otherwise change. In tests that scaling itself lowered a state by up to 0.14 eV (2% of an ionisation energy), and which states had it isn't recorded. The shift can also miss much of a degenerate level's lowering, which matters most in small radicals of heavy metals. Adiabatic values and thresholds are for 0 K, with the same unscaled zero-point energies. Vertical ones have none. An affinity is positive where the anion lies below the neutral.", "neutrals_whose_search_was_refined_in_PBE0-D3(BJ)_in_dft": ["Sc(SiMe3)Cl2", "ScCl2", "SiMe3"]}, "checks_against_measurements": ["On 24 measured vertical ionisation energies of transition metals' compounds (d⁰ and d¹⁰ halides and oxides, metallocenes and two carbonyls), ωB97M-V is off by a mean of 0.22 eV (2.3%), which passes the limit of 5% that was set beforehand, as do its trends. It had no case like this one, so this counts as unchecked.", "On 23 measured adiabatic ionisation energies of transition metals' compounds (small oxides, carbonyls, Cp compounds and three monofluorides), ωB97M-V is off by a mean of 0.22 eV (2.9%), which passes the limit of 5% that was set beforehand, as do its trends. It had no case like this one, so this counts as unchecked.", "On 36 measured adiabatic electron affinities of transition metals' compounds (mostly oxides and carbonyls, with only two halides), ωB97M-V is off by a mean of 0.20 eV (9.8%), which passes the limit of 12% that was set beforehand, as do its trends. It had no case like this one, so this counts as unchecked.", "On 14 measured vertical detachment energies (two thirds of them of metal halides' closed-shell anions), ωB97M-V is off by a mean of 0.13 eV (2.7%), but that is too few to judge. It gave no value for 1 more. Its mean signed error is -2.0%, and its largest is 0.22 eV. Its differences between related molecules are 17% off, and 5 of the 5 that are clearly not zero have the right sign. The other methods' mean errors are PBE0-D3(BJ) 11.1% on 14, r²SCAN-D4 15.0% on 14, B2GP-PLYP-D3(BJ) 5.4% on 14, CCSD(T) 1.2% on 14.", "On 16 measured thresholds of dissociative ionisation (of halomethanes, three hydrides and three carbonyls), ωB97M-V is off by a mean of 0.25 eV (2.1%), which passes the limit of 3% that was set beforehand, as do its trends. It had no case like this one, so this counts as unchecked.", "Vertical affinities and the other thresholds have no check of their own."], "check_of_the_search": "120 of these molecules, of up to 25 atoms, were drawn at random and calculated again from other starts, with twice the search. Of 63 main-group ones, 59 kept their ionisation energies and adiabatic affinity within 0.05 eV (about 0.5% of an ionisation energy), and in 1 a value changed by over 0.2 eV or only one search found the ion. Of 57 with a transition metal, 54 kept their ionisation energies and adiabatic affinity within 0.05 eV (about 0.5% of an ionisation energy), and in none a value changed by over 0.2 eV or only one search found the ion.", "check_in_a_second_code": "Psi4 1.11 repeated ωB97M-V's single points for 56 small molecules drawn at random, from its own first guess and with no search for the electronic state. Of 99 adiabatic ionisation energies and affinities, 88 agree within 0.02 eV (about 0.2% of an ionisation energy, or 1% of an affinity), and 9 differ by over 0.1 eV. In 8 of those Psi4's total energies are the higher, as they would be if it stopped in a higher state. The median difference is 0.3 meV. ", "doubts": ["Some of these results are doubtful; see the notes after them."], "ionisation": {"vertical_ionisation_energy": {"eV": {"ωB97M-V": 8.25, "PBE0-D3(BJ)": 8.0, "r²SCAN-D4": 7.83, "B2GP-PLYP-D3(BJ)": 8.11, "CCSD(T)": 8.25}, "agreement": "They agree on its sign, and span 0.42 eV (5% of ωB97M-V's).", "of_which_eV": {"spin–orbit": 0.0}}, "adiabatic_ionisation_energy": {"the_ion_is": "rearranged", "eV": {"ωB97M-V": 7.28, "PBE0-D3(BJ)": 7.06, "r²SCAN-D4": 6.9, "B2GP-PLYP-D3(BJ)": 7.18, "CCSD(T)": 7.31}, "agreement": "They agree on its sign, and span 0.41 eV (6% of ωB97M-V's).", "of_which_eV": {"zero-point": 0.0, "spin–orbit": 0.0}}, "the_ion's_relaxation_from_the_neutral's_structure_in_ωB97M-V_eV": -0.96, "the_orbital_that_is_emptied_in_ωB97M-V": {"percent_on": {"Si 3p": 44, "Sc 3d": 15, "Sc 4s": 10, "C 2p": 10, "H 1s": 7, "beyond the free atoms' filled and partly filled shells": 8}, "rms_radius_Å": 1.9, "without_that_electron_it_is_a": "doublet"}, "notes": ["Sc(SiMe3)Cl2⁺ has 1 new Sc–C contact at a bonding distance (2.43 Å).", "A spectrum is unlikely to show the adiabatic value, since that form is so unlike the neutral, and a barrier may lie between them.", "In the search's def2-SVP, the lowest form with the neutral's bonds is a doublet 0.3 eV higher, which may not be a minimum."]}, "attachment": {"vertical_electron_affinity": {"eV": {"ωB97M-V": 1.38, "PBE0-D3(BJ)": 1.38, "r²SCAN-D4": 1.39, "B2GP-PLYP-D3(BJ)": 1.29, "CCSD(T)": 1.31}, "agreement": "They agree on its sign, and span 0.10 eV (7% of ωB97M-V's).", "of_which_eV": {"spin–orbit": 0.0}}, "adiabatic_electron_affinity": {"eV": {"ωB97M-V": 1.75, "PBE0-D3(BJ)": 1.67, "r²SCAN-D4": 1.69, "B2GP-PLYP-D3(BJ)": 1.61, "CCSD(T)": 1.63}, "agreement": "They agree on its sign, and span 0.14 eV (8% of ωB97M-V's).", "of_which_eV": {"zero-point": 0.03, "spin–orbit": 0.0}}, "anion's_vertical_detachment_energy": {"eV": {"ωB97M-V": 2.01, "PBE0-D3(BJ)": 1.95, "r²SCAN-D4": 1.91, "B2GP-PLYP-D3(BJ)": 1.87, "CCSD(T)": 1.88}, "agreement": "They agree on its sign, and span 0.14 eV (7% of ωB97M-V's).", "of_which_eV": {"spin–orbit": 0.0}}, "the_ion's_relaxation_from_the_neutral's_structure_in_ωB97M-V_eV": -0.33, "the_extra_electron's_orbital_in_the_relaxed_anion_in_ωB97M-V": {"percent_on": {"Sc 3d": 63, "Sc 4s": 20, "beyond the free atoms' filled and partly filled shells": 17}, "rms_radius_Å": 1.5, "without_that_electron_it_is_a": "singlet"}}, "breaking": {"a_threshold_is": "The least energy that an electron has to bring, for two parts at rest in their lowest forms. An ion can appear later than that, since no barrier or rate of breaking is calculated, and attachment happens only at the molecule's resonances, which aren't calculated either. A negative threshold means that the step gives out energy. To break a bond into neutrals or an ion pair, an electron usually has to excite the molecule first, which can take several eV more than the energy given. Only the breaks that are listed were calculated, and another, such as one within a ligand or the loss of H2 or HX, may need less.", "breaks": [{"parts": [{"species": "ScCl2", "name": "scandium dichloride", "spins": {"ScCl2": "doublet", "ScCl2⁺": "singlet", "ScCl2⁻": "singlet"}, "in_ωB97M-V_eV": {"adiabatic ionisation energy": 7.17, "adiabatic electron affinity": 1.57}}, {"species": "SiMe3", "name": "trimethylsilyl radical", "spins": {"SiMe3": "doublet", "SiMe3⁺": "singlet", "SiMe3⁻": "singlet"}, "in_ωB97M-V_eV": {"adiabatic ionisation energy": 6.05, "adiabatic electron affinity": 0.92}}], "thresholds": [{"bond dissociation energy at 0 K": "Sc(SiMe3)Cl2 → ScCl2 + SiMe3", "eV": {"ωB97M-V": 2.27, "PBE0-D3(BJ)": 2.3, "r²SCAN-D4": 2.18, "B2GP-PLYP-D3(BJ)": 2.44, "CCSD(T)": 2.63}, "agreement": "They agree on its sign, and span 0.45 eV (20% of ωB97M-V's).", "of_which_eV": {"zero-point": -0.04, "spin–orbit": 0.0}}, {"dissociative ionisation": "e⁻ + Sc(SiMe3)Cl2 → ScCl2⁺ + SiMe3 + 2 e⁻", "eV": {"ωB97M-V": 9.44, "PBE0-D3(BJ)": 9.32, "r²SCAN-D4": 9.11, "B2GP-PLYP-D3(BJ)": 9.45, "CCSD(T)": 9.55}, "agreement": "They agree on its sign, and span 0.44 eV (5% of ωB97M-V's).", "of_which_eV": {"zero-point": -0.03, "spin–orbit": 0.0}, "dissociation_energy_of_Sc(SiMe3)Cl2⁺_into_these_in_ωB97M-V_eV": 2.16}, {"dissociative ionisation": "e⁻ + Sc(SiMe3)Cl2 → ScCl2 + SiMe3⁺ + 2 e⁻", "eV": {"ωB97M-V": 8.32, "PBE0-D3(BJ)": 8.54, "r²SCAN-D4": 8.47, "B2GP-PLYP-D3(BJ)": 8.6, "CCSD(T)": 8.89}, "agreement": "They agree on its sign, and span 0.57 eV (7% of ωB97M-V's).", "of_which_eV": {"zero-point": -0.06, "spin–orbit": 0.0}, "dissociation_energy_of_Sc(SiMe3)Cl2⁺_into_these_in_ωB97M-V_eV": 1.04}, {"dissociative attachment": "e⁻ + Sc(SiMe3)Cl2 → ScCl2⁻ + SiMe3", "eV": {"ωB97M-V": 0.7, "PBE0-D3(BJ)": 0.81, "r²SCAN-D4": 0.74, "B2GP-PLYP-D3(BJ)": 0.81, "CCSD(T)": 0.87}, "agreement": "They agree on its sign, and span 0.17 eV (24% of ωB97M-V's).", "of_which_eV": {"zero-point": -0.05, "spin–orbit": 0.0}, "dissociation_energy_of_Sc(SiMe3)Cl2⁻_into_these_in_ωB97M-V_eV": 2.45}, {"dissociative attachment": "e⁻ + Sc(SiMe3)Cl2 → ScCl2 + SiMe3⁻", "eV": {"ωB97M-V": 1.35, "PBE0-D3(BJ)": 1.59, "r²SCAN-D4": 1.49, "B2GP-PLYP-D3(BJ)": 1.67, "CCSD(T)": 1.72}, "agreement": "They agree on its sign, and span 0.37 eV (27% of ωB97M-V's).", "of_which_eV": {"zero-point": -0.1, "spin–orbit": 0.0}, "dissociation_energy_of_Sc(SiMe3)Cl2⁻_into_these_in_ωB97M-V_eV": 3.1}, {"ion pair": "e⁻ + Sc(SiMe3)Cl2 → ScCl2⁻ + SiMe3⁺ + e⁻", "eV": {"ωB97M-V": 6.75, "PBE0-D3(BJ)": 7.04, "r²SCAN-D4": 7.03, "B2GP-PLYP-D3(BJ)": 6.98, "CCSD(T)": 7.13}, "agreement": "They agree on its sign, and span 0.38 eV (6% of ωB97M-V's).", "of_which_eV": {"zero-point": -0.07, "spin–orbit": 0.0}}]}, {"parts": [{"species": "Sc(SiMe3)Cl", "name": "chloro(trimethylsilyl)scandium", "spins": {"Sc(SiMe3)Cl": "doublet", "Sc(SiMe3)Cl⁺": "singlet", "Sc(SiMe3)Cl⁻": "singlet"}, "in_ωB97M-V_eV": {"adiabatic ionisation energy, to Sc(SiMe3)Cl⁺ (rearranged)": 5.9, "adiabatic electron affinity": 1.11}, "notes": ["Sc(SiMe3)Cl⁺ has 1 new Sc–C contact at a bonding distance (2.26 Å).", "In the search's def2-SVP, the lowest form with the neutral's bonds is a singlet 0.6 eV higher, which may not be a minimum."]}, {"species": "Cl", "name": "chlorine atom", "spins": {"Cl": "doublet", "Cl⁺": "triplet", "Cl⁻": "singlet"}, "in_ωB97M-V_eV": {"adiabatic ionisation energy": 12.99, "adiabatic electron affinity": 3.59}}], "thresholds": [{"bond dissociation energy at 0 K": "Sc(SiMe3)Cl2 → Sc(SiMe3)Cl + Cl", "eV": {"ωB97M-V": 5.18, "PBE0-D3(BJ)": 5.19, "r²SCAN-D4": 5.29, "B2GP-PLYP-D3(BJ)": 5.32, "CCSD(T)": 5.36}, "agreement": "They agree on its sign, and span 0.18 eV (3% of ωB97M-V's).", "of_which_eV": {"zero-point": -0.04, "spin–orbit": -0.04}}, {"dissociative ionisation": "e⁻ + Sc(SiMe3)Cl2 → Sc(SiMe3)Cl⁺ (rearranged) + Cl + 2 e⁻", "eV": {"ωB97M-V": 11.08, "PBE0-D3(BJ)": 11.01, "r²SCAN-D4": 10.98, "B2GP-PLYP-D3(BJ)": 11.12, "CCSD(T)": 11.16}, "agreement": "They agree on its sign, and span 0.18 eV (2% of ωB97M-V's).", "of_which_eV": {"zero-point": -0.04, "spin–orbit": -0.04}, "dissociation_energy_of_Sc(SiMe3)Cl2⁺_into_these_in_ωB97M-V_eV": 3.79}, {"dissociative ionisation": "e⁻ + Sc(SiMe3)Cl2 → Sc(SiMe3)Cl + Cl⁺ + 2 e⁻", "eV": {"ωB97M-V": 18.16, "PBE0-D3(BJ)": 18.17, "r²SCAN-D4": 18.31, "B2GP-PLYP-D3(BJ)": 18.21, "CCSD(T)": 18.26}, "agreement": "They agree on its sign, and span 0.15 eV (1% of ωB97M-V's).", "of_which_eV": {"zero-point": -0.04, "spin–orbit": -0.01}, "dissociation_energy_of_Sc(SiMe3)Cl2⁺_into_these_in_ωB97M-V_eV": 10.88}, {"dissociative attachment": "e⁻ + Sc(SiMe3)Cl2 → Sc(SiMe3)Cl⁻ + Cl", "eV": {"ωB97M-V": 4.07, "PBE0-D3(BJ)": 4.05, "r²SCAN-D4": 4.1, "B2GP-PLYP-D3(BJ)": 4.24, "CCSD(T)": 4.08}, "agreement": "They agree on its sign, and span 0.19 eV (5% of ωB97M-V's).", "of_which_eV": {"zero-point": -0.07, "spin–orbit": -0.04}, "dissociation_energy_of_Sc(SiMe3)Cl2⁻_into_these_in_ωB97M-V_eV": 5.81}, {"dissociative attachment": "e⁻ + Sc(SiMe3)Cl2 → Sc(SiMe3)Cl + Cl⁻", "eV": {"ωB97M-V": 1.59, "PBE0-D3(BJ)": 1.67, "r²SCAN-D4": 1.71, "B2GP-PLYP-D3(BJ)": 1.81, "CCSD(T)": 1.84}, "agreement": "They agree on its sign, and span 0.25 eV (16% of ωB97M-V's).", "of_which_eV": {"zero-point": -0.04, "spin–orbit": 0.0}, "dissociation_energy_of_Sc(SiMe3)Cl2⁻_into_these_in_ωB97M-V_eV": 3.34}, {"ion pair": "e⁻ + Sc(SiMe3)Cl2 → Sc(SiMe3)Cl⁺ (rearranged) + Cl⁻ + e⁻", "eV": {"ωB97M-V": 7.49, "PBE0-D3(BJ)": 7.49, "r²SCAN-D4": 7.4, "B2GP-PLYP-D3(BJ)": 7.61, "CCSD(T)": 7.64}, "agreement": "They agree on its sign, and span 0.24 eV (3% of ωB97M-V's).", "of_which_eV": {"zero-point": -0.04, "spin–orbit": 0.0}}]}], "notes": ["In ωB97M-V the lowest dissociative ionisation here is e⁻ + Sc(SiMe3)Cl2 → ScCl2 + SiMe3⁺ + 2 e⁻, at 8.32 eV. It's the lowest in the other methods too.", "In ωB97M-V the lowest dissociative attachment here is e⁻ + Sc(SiMe3)Cl2 → ScCl2⁻ + SiMe3, at 0.70 eV. It's the lowest in the other methods too."]}, "structures": [{"species": "Sc(SiMe3)Cl2", "spin": "singlet", "in_ωB97X-D3(BJ)": {"parts": [{"part": "Sc", "count": 1, "Hirshfeld_charge_e": 0.61}, {"part": "SiMe3", "count": 1, "distances_Å": {"Sc–Si": 2.671}, "Hirshfeld_charge_e": -0.09}, {"part": "Cl", "count": 2, "distances_Å": {"Sc–Cl": 2.287}, "Hirshfeld_charge_e": -0.26}], "angles_degrees": {"Cl–Sc–Cl": [134], "Cl–Sc–Si": [112]}, "zero_point_energy_eV": 3.1, "atoms_Å": "Sc 0.000 0.000 0.000; C -3.221 -2.011 -0.357; Si -1.412 -2.264 0.118; C -0.663 -3.491 -1.110; C -1.352 -3.058 1.829; H -3.314 -1.570 -1.362; H -3.757 -2.975 -0.358; H -3.739 -1.342 0.350; H 0.389 -3.718 -0.871; H -1.222 -4.442 -1.086; H -0.701 -3.110 -2.144; H -1.889 -4.022 1.825; H -1.820 -2.418 2.593; H -0.314 -3.250 2.145; Cl 1.867 -0.079 1.319; Cl -0.716 1.381 -1.676"}}, {"species": "Sc(SiMe3)Cl2⁺", "spin": "doublet", "⟨S²⟩_in_ωB97M-V": 0.75, "starts_relaxed": {"by the learned potential": 22, "by DFT": 3}, "in_ωB97X-D3(BJ)": {"parts": [{"part": "Sc", "count": 1, "Hirshfeld_charge_e": 0.65, "Hirshfeld_spin": 0.36}, {"part": "SiMe3", "count": 1, "distances_Å": {"Sc–Si": 2.695}, "Hirshfeld_charge_e": 0.69, "Hirshfeld_spin": 0.62}, {"part": "Cl", "count": 2, "distances_Å": {"Sc–Cl": 2.241}, "Hirshfeld_charge_e": -0.17, "Hirshfeld_spin": 0.01}], "angles_degrees": {"Cl–Sc–Cl": [132], "Cl–Sc–Si": [98, 99]}, "zero_point_energy_eV": 3.101, "atoms_Å": "Sc 0.000 0.000 0.000; C 1.958 -2.324 -2.427; Si 0.884 -0.833 -2.405; C -0.135 -0.392 -3.870; C 1.718 0.690 -1.579; H 2.458 -2.485 -1.461; H 2.726 -2.211 -3.213; H 1.363 -3.219 -2.668; H -0.791 -1.232 -4.145; H -0.760 0.493 -3.682; H 0.528 -0.188 -4.729; H 2.494 0.993 -2.303; H 1.084 1.597 -1.482; H 2.291 0.487 -0.651; Cl -2.035 0.696 -0.633; Cl 0.683 -1.744 1.232"}}, {"species": "Sc(SiMe3)Cl2⁻", "spin": "doublet", "⟨S²⟩_in_ωB97M-V": 0.75, "starts_relaxed": {"by the learned potential": 22, "by DFT": 2}, "in_ωB97X-D3(BJ)": {"parts": [{"part": "Sc", "count": 1, "Hirshfeld_charge_e": 0.18, "Hirshfeld_spin": 0.94}, {"part": "SiMe3", "count": 1, "distances_Å": {"Sc–Si": 2.795}, "Hirshfeld_charge_e": -0.39, "Hirshfeld_spin": 0.03}, {"part": "Cl", "count": 2, "distances_Å": {"Sc–Cl": 2.401}, "Hirshfeld_charge_e": -0.4, "Hirshfeld_spin": 0.02}], "angles_degrees": {"Cl–Sc–Cl": [126], "Cl–Sc–Si": [116, 118]}, "zero_point_energy_eV": 3.065, "atoms_Å": "Sc 0.000 0.000 0.000; C -3.306 -2.251 -0.456; Si -1.492 -2.359 0.140; C -0.785 -3.812 -0.885; C -1.658 -3.116 1.890; H -3.360 -1.931 -1.510; H -3.818 -3.228 -0.368; H -3.875 -1.514 0.136; H 0.245 -4.052 -0.571; H -1.400 -4.723 -0.768; H -0.750 -3.562 -1.959; H -2.233 -4.060 1.864; H -2.174 -2.423 2.577; H -0.668 -3.332 2.324; Cl 2.359 -0.233 0.384; Cl -1.159 2.049 -0.477"}}], "notes_on_the_results": {"doubts": ["ωB97M-V is 0.57 eV from CCSD(T) for e⁻ + Sc(SiMe3)Cl2 → ScCl2 + SiMe3⁺ + 2 e⁻ (and over 0.35 eV for 3 more thresholds), so the main value is unsure.", "In the reference determinant of CCSD(T), ScCl2⁻ is a mixture of spins (⟨S²⟩ is 0.34, against 0.00 for a pure singlet), which makes CCSD(T) less sure.", "The triplet of Sc(SiMe3)Cl⁻ lies too close to its singlet to be sure of its spin.", "In ωB97M-V, Sc(SiMe3)Cl⁻ is a mixture of spins (⟨S²⟩ is 0.42, against 0.00 for a pure singlet), and no energy is corrected for that."]}, "run_times": ["ωB97X-D3(BJ) relaxations of a neutral species, with its vibrations, and its single points in four functionals and with spin–orbit coupling, and its ions at that structure, its Hartree–Fock orbitals and its dipole in small fields, in PySCF, 2 runs (15 to 16 atoms): 956 to 1,410 s each on 8 vCPUs (AMD EPYC, Intel Xeon).", "CCSD(T) in a quadruple-zeta basis, in PySCF, 6 runs (16 atoms): 689 to 7,717 s each on 32 vCPUs (AMD EPYC, Intel Xeon).", "search over the ions' shapes, conformers and spins, with the learned potential OrbMol-v2, 4 runs (3 to 16 atoms): 20 to 67 s each on 4 vCPUs (AMD EPYC).", "ωB97X-D3(BJ) relaxations of a cation, with its vibrations, and its single points in four functionals and with spin–orbit coupling, in PySCF, 2 runs (15 to 16 atoms): 673 to 1,423 s each on 8 vCPUs (AMD EPYC).", "ωB97X-D3(BJ) relaxations of an anion, with its vibrations, and its single points in four functionals and with spin–orbit coupling, in PySCF, 2 runs (15 to 16 atoms): 1,177 to 1,541 s each on 8 vCPUs (AMD EPYC, Intel Xeon).", "ωB97X-D3(BJ) relaxations of a cation, with a single point in ωB97M-V, in PySCF (16 atoms): 135 s on 8 vCPUs (Intel Xeon).", "ωB97X-D3(BJ) relaxations of a neutral species, with its vibrations, and its single points in four functionals and with spin–orbit coupling, and its ions at that structure, its Hartree–Fock orbitals and its dipole in small fields, in PySCF, 3 runs (1 to 13 atoms): 20 to 498 s each on 4 vCPUs (AMD EPYC).", "CCSD(T) in a quadruple-zeta basis, in PySCF, 6 runs (3 to 13 atoms): 49 to 508 s each on 8 vCPUs (AMD EPYC).", "ωB97X-D3(BJ) relaxations of a cation, with its vibrations, and its single points in four functionals and with spin–orbit coupling, in PySCF, 3 runs (1 to 13 atoms): 14 to 216 s each on 4 vCPUs (AMD EPYC).", "ωB97X-D3(BJ) relaxations of an anion, with its vibrations, and its single points in four functionals and with spin–orbit coupling, in PySCF, 3 runs (1 to 13 atoms): 13 to 475 s each on 4 vCPUs (AMD EPYC).", "search over shapes, conformers and spins, with the learned potential OrbMol-v2 (15 atoms): 26 s on 4 vCPUs (AMD EPYC).", "CCSD(T) in a quadruple-zeta basis, in PySCF, 6 runs (15 atoms): 369 to 5,145 s each on 16 vCPUs (AMD EPYC, Intel Xeon).", "CCSD(T) in a quadruple-zeta basis, in PySCF, 3 runs (1 atoms): 6 to 10 s each on 4 vCPUs (AMD EPYC)."]}